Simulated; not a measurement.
{"formula": "LiSrScBr6", "space_group": "P-31c", "property": "relaxed structure and formation energy", "method": {"name": "r²SCAN+rVV10", "program": "dft"}, "notes": ["A learned potential took the relaxation's first steps, and DFT finished it. No distortion of lower symmetry was looked for, except any that an order of spins or orbitals brings, so the crystal may be unstable against one.", "The hull is built from a list of measured and predicted phases of these elements, in the same method. Most of those were relaxed by a learned potential and then loosely by DFT, which in a few left the potential's cell as it was.", "In our tests the cohesive energies of 22 transition metals missed by 0.4 eV per atom on average, and a compound carries its elements' errors in proportion.", "Our list of phases has no other structure of this formula, so none was compared.", "The gap of a halide in r²SCAN+rVV10 is typically 25 to 35% too narrow, by our tests."], "values": {"formation_energy_eV_per_atom": -2.034, "energy_above_hull_meV_per_atom": 32, "cohesive_energy_eV_per_atom": 3.89, "band_gap_eV": 3.6, "gap_is_direct": false, "least_direct_gap_eV": 3.64, "density_g_per_cm3": 3.84, "volume_Å3_per_atom": 29.76, "magnetic_order": "none", "dimensions_of_bonding": 3, "is_polar": false, "nearest_neighbours_Å": {"Sc–Br": 2.65, "Li–Br": 2.7, "Sr–Br": 3.04}, "neighbours": {"Li": "6 Br at 2.70 Å [LiBr₆ octahedron, angles 83 to 94°]", "Sr": "6 Br at 3.04 Å [SrBr₆ octahedron]", "Sc": "6 Br at 2.65 Å [ScBr₆ octahedron, angles 85 to 94°]", "Br": "1 Sc at 2.65 Å, 1 Li at 2.70 Å and 1 Sr at 3.04 Å"}, "shortest_distances_of_other_pairs_Å": {"Li–Sc": 3.98}, "lowest_mixture_of_other_formulas": [{"formula": "LiSrBr3", "space_group": "Pnma", "share_of_atoms": 0.556, "formation_energy_eV_per_atom": -2.155, "structure_is_from": "our own calculations"}, {"formula": "ScBr3", "space_group": "R-3", "share_of_atoms": 0.444, "formation_energy_eV_per_atom": -1.954, "structure_is_by_analogy": true}], "energy_above_that_mixture_meV_per_atom": 32}, "structure": {"cell": {"a": 6.887, "c": 13.043}, "sites": [["Li", "2c", "1/3", "2/3", 0.25], ["Sr", "2b", 0, 0, 0], ["Sc", "2d", "2/3", "1/3", 0.25], ["Br", "12i", 0.0063, 0.365, 0.6335]], "relaxed_in": "r²SCAN+rVV10", "before_relaxation": {"source": "a calculated one from the Alexandria database", "space_group": "P-31c", "cell": {"a": 7.003, "c": 13.253}, "sites": [["Li", "2c", "1/3", "2/3", 0.25], ["Sr", "2b", 0, 0, 0], ["Sc", "2d", "2/3", "1/3", 0.25], ["Br", "12i", 0.0091, 0.3655, 0.6348]]}}, "notes_on_the_results": {"notes": ["Through its 6 Br, Li shares edges with 3 Sc, and corners with 6 Sr. Through its 6 Br, Sr shares corners with 6 Li and 6 Sc. Through its 6 Br, Sc shares edges with 3 Li, and corners with 6 Sr.", "The formation energy is relative to bcc Li, fcc Sr (ferromagnetic in r²SCAN+rVV10, unlike the real metal; the moments lower that metal by about 8 meV per Sr atom), hcp Sc (ferromagnetic in r²SCAN+rVV10, unlike the real metal; the moments lower that metal by about 40 meV per Sc atom) and solid Br₂.", "No moments survive from a start with parallel spins.", "The band gap is indirect, from a point near k = (0.17, 0, 0) to M. The least direct gap lies at Γ. Here k is in the reciprocal axes of the conventional cell."], "on_the_method": {"known_error": "On compounds with a large volume per atom in our tests, it missed measured formation enthalpies by 0.06 eV per atom and volumes by 1.7% on average. Its competing phases and elements may have used any of our builds. Put on one zero, their energies agreed within 0.13 meV per atom in nine of ten, but about one magnetic run in fifty ended in another state."}}, "run_times": {"relaxation_and_ground_state": ["The learned potential PET-MAD, first guess at the structure, which DFT may not use (18 atoms): 14 s on 4 vCPUs (AMD EPYC).", "r²SCAN+rVV10 single point, 2 runs (18 atoms): 18 s (75 k-points) and 23 s (32 k-points, spin-polarised) on 4 vCPUs (Intel Xeon).", "r²SCAN+rVV10 relaxation (18 atoms, 32 k-points, 5 steps): 7 s on 16 vCPUs (Intel Xeon).", "r²SCAN+rVV10 single point with band energies, 2 runs (18 atoms, 32 k-points): 9 s (bands at 26 k-points) and 9 s (bands at 21 k-points) on 16 vCPUs (Intel Xeon).", "Together these used 10 vCPU-minutes."]}}